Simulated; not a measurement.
{"formula": "Rb2NaBAs2", "space_group": "C2/m", "property": "spin–orbit splittings at the band edges", "method": {"name": "r²SCAN with spin–orbit coupling", "program": "dft", "known_error": "In our tests on 11 semiconductors with no atom heavier than tellurium, r²SCAN's split-off energies were typically 5% under the measured ones (in Carrier and Wei, arXiv:cond-mat/0403409), while its gaps are usually too narrow, and its spin splittings have had only one test against measurement (Sakano et al., arXiv:1205.3005)."}, "notes": ["The bands, and so the gap, were made self-consistent with spin–orbit coupling, with no atom moved.", "The crystal has an inversion, which with time reversal keeps every level twofold, so no band's spins are split.", "Coordinates of k are in the reciprocal axes of the conventional cell.", "The remaining notes are on the crystal's structure and ground state.", "The gap in r²SCAN+rVV10 is typically 20 to 30% too narrow, by our tests."], "values": {"r²SCAN_gap_without_the_coupling_eV": 1.91, "r²SCAN_gap_with_the_coupling_eV": 1.89, "valence_top_at": "zone-boundary point k = (1, 0, 0)", "conduction_bottom_at": "Γ", "valence_spin_splitting_meV": 0, "valence_spin_splitting_coefficient_α_eV_Å": 0, "conduction_spin_splitting_meV": 0, "conduction_spin_splitting_coefficient_α_eV_Å": 0}, "structure": {"cell": {"a": 12.77, "b": 5.239, "c": 12.745, "beta": 120.02}, "sites": [["Rb", "4i", 0.3222, 0, 0.4061], ["Rb", "4i", 0.4904, 0, 0.8268], ["Na", "4i", 0.2067, 0, 0.8706], ["B", "2a", 0, 0, 0], ["B", "2c", 0, 0, 0.5], ["As", "4i", 0.0215, 0, 0.3653], ["As", "4i", 0.169, 0, 0.0863]], "relaxed_in": "r²SCAN+rVV10", "starting_structure": "a calculated one from the Alexandria database"}, "ground_state": {"method": "r²SCAN+rVV10", "program": "dft", "energy_above_hull_meV_per_atom": 18, "magnetic_order": "none"}, "notes_on_the_results": {"notes": ["Without the coupling, neither edge is a threefold level that lies clear of the other bands, so no split-off energy is given."]}, "run_times": {"this_property": ["r²SCAN single point, 2 runs (12 atoms): 16 s (30 k-points) and 29 s (120 k-points) on 4 vCPUs (Intel Xeon).", "r²SCAN single point with band energies (12 atoms, 30 k-points, bands at 51 k-points): 16 s on 16 vCPUs (Intel Xeon).", "r²SCAN single point with band energies (12 atoms, 30 k-points, bands at 10 k-points): 18 s on 4 vCPUs (Intel Xeon).", "r²SCAN+SOC single point with band energies (12 atoms, 30 k-points, with a search for the band edges over many further k-points): 21 s on 16 vCPUs (Intel Xeon).", "Together these used 14 vCPU-minutes."]}}